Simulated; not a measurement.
{"formula": "Y4Al2O9", "space_group": "P2_1/c", "property": "point defect", "of": {"defect": "Al on Y's site", "site": ["Y", "4e", 0.0232, 0.0956, 0.3064]}, "method": {"name": "r²SCAN supercell at one k-point, searched from several starting structures in PBEsol, corrected for its size, and set against HSE06's band edges", "program": "VASP 6.6.1, with our DFT code for the band edges and the permittivity, and pydefect 0.10.1 for the correction", "known_error": "This sort of defect wasn't checked systematically, but donors' levels deeper than 0.1 eV were 0.4 eV from measured ones on average, and anion vacancies' 0.6 eV; formation energies were 0.5 eV off for Schottky and Frenkel pairs, nearly all in halides, and a like calculation of neutral oxygen vacancies was 0.8 eV off."}, "notes": ["O₂ is taken as no richer than at 1000 K and 1 bar, and all else is at 0 K.", "The remaining notes are on the crystal's structure and ground state.", "The gap in r²SCAN is typically 20 to 30% too narrow, by our tests."], "caution": "Some of these results are doubtful; see the notes after them.", "structure": {"cell": {"a": 7.373, "b": 10.47, "c": 11.136, "beta": 108.53}, "sites": [["Y", "4e", 0.0232, 0.0956, 0.3064], ["Y", "4e", 0.1624, 0.621, 0.5845], ["Y", "4e", 0.3394, 0.1272, 0.9382], ["Y", "4e", 0.476, 0.6098, 0.2146], ["Al", "4e", 0.217, 0.1798, 0.6277], ["Al", "4e", 0.3459, 0.6777, 0.886], ["O", "4e", 0.0738, 0.2349, 0.4807], ["O", "4e", 0.0777, 0.506, 0.3932], ["O", "4e", 0.2115, 0.0171, 0.653], ["O", "4e", 0.2107, 0.7366, 0.2526], ["O", "4e", 0.2309, 0.2387, 0.2687], ["O", "4e", 0.304, 0.5185, 0.8389], ["O", "4e", 0.3628, 0.731, 0.0378], ["O", "4e", 0.4334, 0.2391, 0.6163], ["O", "4e", 0.436, 0.5074, 0.608]], "relaxed_in": "r²SCAN", "starting_structure": "a measured one from the Crystallography Open Database"}, "values": {"host_band_gap_eV": 6.04, "stable_charges": [0, -2], "further_charges_may_be_stable": true, "transition_levels": [{"charges": "0/-2", "above_valence_band_eV": 5.71, "below_conduction_band_eV": 0.32}], "formation_energy_with_fermi_level_at_valence_band_top_eV": {"0": 1.98, "-1": 7.88, "-2": 13.4}, "formation_energy_with_fermi_level_in_mid_gap_eV": 1.98, "growth_for_these_energies": {"favours_the_defect": "most", "chemical_potentials_from_elements_at_0_K_eV": {"Al": -6.86, "Y": -8.03}, "in_equilibrium_with": ["the phases into which the crystal would decompose, in its place", "solid Y₂O₃ from the Materials Project", "solid YAlO₃ from the Materials Project"]}}, "ground_state": {"method": "r²SCAN", "program": "our DFT code", "energy_above_hull_meV_per_atom": 20, "magnetic_order": "none"}, "notes_on_the_results": {"notes": ["Charges from +2 to −2 were calculated, in a supercell of 120 atoms whose images lie 11.2 Å apart. There, at one mean-value k-point, away from Γ, VASP relaxed 19 defect structures with PBEsol, and then, with r²SCAN, the best at each charge that the defect held. A relaxation stops, often at its first step in the second functional, once it is predicted to gain under 4 meV more in the first or 8 meV in the second, and that gain is counted. One that runs out of steps may have up to 50 meV left. The size correction (after Kumagai and Oba) uses a static permittivity of 11.9 to 15.7 by axis. Of three sites it is on the one that is lowest at a charge of 0, by 0.06 and 0.28 eV in PBEsol. Its other charges were started only there, and on another site its levels may differ. Of the four sites that Y has, only three were calculated.", "Aligned by the mean electrostatic potential, HSE06's valence-band top lies 0.78 eV below r²SCAN's, and its conduction-band bottom 0.23 eV above r²SCAN's, whose gap is 5.03 eV with the supercell's settings. Unless it is said below, a deep level stays put while those edges move, so its depth changes by that edge's shift.", "The level (0/−2) takes more than one electron at once (negative U), and there the charge −1 lies 0.19 eV higher.", "At a charge of 0, it has 5 O at 1.84 to 2.29 Å, where Y had 6 O at 2.21 to 2.36 Å (of which 1 O is now 2.92 Å away), and lies 0.5 Å off the site. At a charge of +1, with one unpaired electron and 64% of the atoms' spin on one O, it has 5 O at 1.85 to 2.06 Å, where Y had 6 O at 2.21 to 2.36 Å (of which 1 O is now 2.88 Å away), and lies 0.5 Å off the site. At a charge of −2, it has 5 O at 1.84 to 2.09 Å, where Y had 6 O at 2.21 to 2.36 Å (of which 1 O is now 2.67 Å away), and lies 0.4 Å off the site.", "At a charge of +2 it or the atoms near it can rearrange, but the best such structure that was found misses being stable by 0.68 eV where it comes nearest: it has 5 O at 1.80 to 2.01 Å, where Y had 6 O at 2.21 to 2.36 Å (of which 1 O is now 3.15 Å away), and lies 0.7 Å off the site, and 3 O atoms have moved 0.7 to 0.8 Å towards the defect's site.", "These energies put the crystal 20 meV per atom above its competing phases of other formulas, which is within the functional's error, so it is taken as level with them, which narrows the chemical potentials' range or fixes them.", "The following capture's numbers are only for information, and aren't settled, since the energy of one of its two charges isn't. At a charge of +1 the defect can capture an electron from the conduction-band bottom, which frees 5.08 eV. The atoms then move, by 4.2 amu^½ Å in mass-weighted distance, and give 1.38 eV to phonons, so the emission peaks at 3.70 eV. Of that relaxation, 0.34 eV is the correction for the cell's size, mostly for the ions' polarisation beyond it. The motion and its forces are only those within the cell. By the forces that set off that motion, the phonons' mean energy is 57 meV, and so the Huang–Rhys factor is 24. That makes the band 0.66 eV wide at half its height in the cold, and 0.74 eV at 300 K. The two states' parabolas cross 2.5 eV up, which is the classical barrier to capture without light. Any error in HSE06's gap passes into these energies.", "At a charge of +1, but for the move of the valence-band top to HSE06's, holes are bound hardly more deeply than in the perfect crystal, if at all, and may lie on the host. So that charge isn't counted. Whether a charge more positive than 0 is stable isn't known, since that turns on an energy that this method can't give.", "These numbers aren't settled, and are only for information. With the Fermi level at the valence-band top, the formation energy came out at 1.70 eV at a charge of +2 and 1.02 eV at +1. Counted from the valence-band top, the runs put the level (+1/0) at 0.96 eV.", "By this method, the last electron at a charge of −2 is bound hardly more deeply, if at all, than one that traps itself in the perfect crystal, which gains perhaps 0.40 eV with its self-interaction avoided. So it may belong or pass to the host, and that charge may not be stable. An electron that might trap itself beside it wasn't sought. This Al has its usual valence at a charge of 0, so at −2 the last electrons may be trapped on the host's atoms beside it. Only the nearest neighbours are listed, so longer bonds may be left out. HSE06 often makes so wide a gap too narrow, by a few tenths of an eV or, in the widest, by over 2 eV, so levels may lie further from one edge or both than is given, and one just inside the true gap may be missed. The edges' error also passes into the formation energies of charged states, and of those with a shallow or localised carrier."]}, "run_times": {"this_property": ["Our DFT code, r²SCAN single point (60 atoms, 12 k-points): 19 s on 4 vCPUs (AMD EPYC 9R45).", "Our DFT code, HSE06 single point with band energies (60 atoms, 6 k-points, bands at 1 k-point): 3.1 min on 32 vCPUs (AMD EPYC).", "Our DFT code, r²SCAN single point with band energies (60 atoms, 24 k-points, bands at 4 k-points): 19 s on 16 vCPUs (AMD EPYC).", "Our DFT code, r²SCAN DFPT Γ-point phonons, permittivity and Born charges with their ground state (60 atoms, 12 k-points, further k-points of its own for the field's response): 4.7 min on 16 vCPUs (AMD EPYC).", "pydefect, finite-size charge corrections, 19 runs: 2 to 3 s each on 4 vCPUs, summing to 41 s.", "Its runs, timed or not, include those on the perfect crystal, and any on an element, but not those behind its hull of competing phases."]}}